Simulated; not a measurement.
{"formula": "MgCd2O3", "space_group": "Cmc2_1", "property": "band gap", "method": {"name": "HSE06, without phonons or spin–orbit coupling, but for the values that name the coupling", "program": "dft", "known_error": "In our tests on 31 oxides and halides of Zn, Cd, Ga, In, Ge, Sn or Sb, HSE06's gap was nearly always narrower than the measured one, by 0.55 eV on average."}, "values": {"band_gap_eV": 2.28, "gap_type": "direct", "valence_top_at": "Γ", "conduction_bottom_at": "Γ", "least_direct_gap_eV": 2.28, "band_gap_with_spin_orbit_eV": 2.26}, "structure": {"cell": {"a": 10.558, "b": 6.085, "c": 5.444}, "sites": [["Mg", "4a", 0, 0.1608, 0], ["Cd", "8b", 0.1629, 0.3277, 0.4901], ["O", "4a", 0, 0.1366, 0.3603], ["O", "8b", 0.1533, 0.3209, 0.9001]], "relaxed_in": "r²SCAN", "starting_structure": "a calculated one from the Alexandria database"}, "ground_state": {"method": "r²SCAN", "program": "dft", "energy_above_hull_meV_per_atom": 85, "band_gap_eV": 1.3, "magnetic_order": "none"}, "notes_on_the_results": {"notes": ["The gap with spin–orbit coupling is HSE06's, less the 0.02 eV that the coupling takes from the gap in r²SCAN on this structure."]}, "run_times": {"this_property": ["HSE06 single point with band energies (12 atoms, 90 k-points, bands at 1 k-point): 42 s on 16 vCPUs (AMD EPYC).", "r²SCAN+SOC single point with band energies (12 atoms, 72 k-points, with a search for the band edges): 71 s on 16 vCPUs (AMD EPYC).", "Together these used 30 vCPU-minutes.", "Of these, the runs added for a study of the band edges with spin–orbit coupling used 19 vCPU-minutes."]}}